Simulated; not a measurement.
{"guest": "Nb", "face": "tetragonal MoSi₂(112)", "about": "Nb in place of Si, from the face inwards. That bears on whether it gathers at the face of a growing film of MoSi2, or is buried in it. The face was cut from the crystal with a = 3.22, c = 7.87 Å, with Si outermost. Its outer atoms shift off their symmetric places, in patterns that lie within 0.02 eV a cell of one another.", "method": "Plane-wave PAW DFT in VASP 6.6.1, with its usual datasets at 450 eV. rev-vdW-DF2 made the structures, from the proposals of the learned potential PET-MAD. RPBE, BEEF-vdW and r²SCAN+rVV10 are single points on those, with all lengths scaled to each one's own lattice. The face is an ideal one, in a small cell with no other defect, and energies are electronic unless they say otherwise. The slab is Mo20Si48, 10.3 Å thick with its lowest 20 atoms held, in a cell of 0.83 nm² by 24 Å. Its k-mesh is 3×2 shifted for structures and 4×4 shifted for energies, which are extrapolated from a Gaussian smearing of 0.2 eV, and have a dipole correction. The slab's runs have no spin, and each state was tested for a magnet from one start in rev-vdW-DF2. As the clean slab relaxed, an atom moved by 0.34 Å from the ideal cut. Against rev-vdW-DF2's, lengths are +0.5% in RPBE, +0.0% in BEEF-vdW, -0.5% in r²SCAN+rVV10. The guest is counted from solid Nb, and the atom that it replaces from solid Si, which needn't be in equilibrium with this compound.", "search": "One Si atom was replaced in each of 4 of its planes. At each site, PET-MAD relaxed 32 starts up to 1.5 Å off the site, and DFT the lowest one or two that stayed within 2.4 Å of it and left the other atoms on theirs. Any structure in which whole planes of the film had slid was set aside, even if lower, since these values are for the unfaulted film. The guest may be lower between the atoms, on top of the face, or where a neighbour has filled the site, none of which is sought here, and nor is any barrier.", "known_errors": ["Our check against measurements, mostly quoted ones, had only lone atoms in pure metals, with no halogen and only two on a lattice site. It added the interstitials' zero-point energies. For the deepest H's energy against the enthalpy of solution in the bulk, in 14 cases (H), rev-vdW-DF2 was off by a mean 0.11 eV (24% of their mean size), and by 21% in the changes between them, which met our mark. The first figure is 42% in RPBE, 52% in BEEF-vdW and 23% in r²SCAN+rVV10. For the face's state against the deepest, beside the enthalpy of segregation, in 15 cases (C, S, Si and H), rev-vdW-DF2 was off by a mean 0.29 eV (23% of their mean size), and by 56% in the changes between them, which missed our mark. The first figure is 25% in RPBE, 25% in BEEF-vdW and 30% in r²SCAN+rVV10. Those on a lattice site were off by 0.70 eV (50%) and 0.75 eV (79%), against measurements that we had marked beforehand as weak.", "In random samples, the differences between a case's states and tops moved by a mean 0.01 eV (1% of their mean size) and at most 0.10 eV, in 174 cases, with two more k-points each way in rev-vdW-DF2. Lone atoms' formation energies then moved by a mean 0.01 eV (1% of their mean size) and at most 0.14 eV, in 171 cases. The Bader charges' grid wasn't tested.", "Our DFT code, a second code with its own datasets, differed on the energies between states and tops by a mean 0.02 eV (1% of their mean size) and at most 0.14 eV, in 122 cases, and in r²SCAN+rVV10 by a mean 0.02 eV (1% of their mean size) and at most 0.15 eV, in 122 cases. It didn't repeat the formation energies.", "On lattice sites, a larger slab moved those differences in rev-vdW-DF2 by a mean 0.11 eV (13% of their mean size) and at most 0.53 eV, in 18 cases, and the formation energies by a mean 0.09 eV (5% of their mean size) and at most 0.59 eV, in 20 cases.", "Between the atoms, a larger slab moved those differences in rev-vdW-DF2 by a mean 0.08 eV (4% of their mean size) and at most 0.37 eV, in 9 cases, and the formation energies by a mean 0.05 eV (4% of their mean size) and at most 0.20 eV, in 9 cases.", "With three times the starts, on the same potential, 1 of 119 states and 1 of 15 tops were new or over 0.05 eV lower."], "sites": [{"site_under_the_outermost_atoms_Å": 0.0, "the_guest_lies": "in the site", "formation_energy_eV": {"rev-vdW-DF2": 1.19, "RPBE": 1.09, "BEEF-vdW": 1.09, "r²SCAN+rVV10": 1.16, "range": "0.10 eV, 9% of their mean size", "signs": "agree"}, "energy_over_that_at_4.4_Å_eV": {"rev-vdW-DF2": -0.36, "RPBE": -0.45, "BEEF-vdW": -0.5, "r²SCAN+rVV10": -0.51, "range": "0.15 eV, 33% of their mean size", "signs": "agree"}, "in_rev-vdW-DF2": {"move_off_the_site_Å": 0.22, "height_over_the_clean_face's_outermost_atoms_Å": 0.15, "nearest_neighbours_Å": {"Mo": [2.59, 2.7], "Si": [2.63, 2.64, 2.66, 2.96, 3.02]}, "bader_charge_e": 0.77, "largest_move_of_a_film_atom_Å": 0.16, "it_and_its_neighbours_Å": "Nb 0.00 0.00 0.15; Mo 0.04 -2.21 -1.19; Si -2.22 1.30 -0.35; Si 0.04 0.11 -2.49; Si 2.27 1.28 -0.35; Mo 0.04 2.34 -1.19; Si -2.23 -0.97 -1.53; Si 2.30 -0.97 -1.54"}}, {"site_under_the_outermost_atoms_Å": 0.5, "the_guest_lies": "beside or over the vacancy, rather than in it", "formation_energy_eV": {"rev-vdW-DF2": 1.05, "RPBE": 0.94, "BEEF-vdW": 0.95, "r²SCAN+rVV10": 0.99, "range": "0.11 eV, 11% of their mean size", "signs": "agree"}, "energy_over_that_at_4.4_Å_eV": {"rev-vdW-DF2": -0.5, "RPBE": -0.59, "BEEF-vdW": -0.65, "r²SCAN+rVV10": -0.68, "range": "0.18 eV, 30% of their mean size", "signs": "agree"}, "in_rev-vdW-DF2": {"move_off_the_site_Å": 1.21, "height_over_the_clean_face's_outermost_atoms_Å": 0.3, "nearest_neighbours_Å": {"Si": [2.54, 2.62, 2.66, 2.97], "Mo": [2.7, 2.73]}, "bader_charge_e": 0.74, "largest_move_of_a_film_atom_Å": 0.94, "it_and_its_neighbours_Å": "Nb 0.00 0.00 0.30; Si -0.04 1.32 -1.86; Si 1.49 -2.11 -0.09; Si -1.58 -2.11 -0.08; Mo 2.25 0.17 -1.18; Mo -2.29 0.18 -1.18; Si 1.82 2.34 0.09"}}, {"site_under_the_outermost_atoms_Å": 2.5, "the_guest_lies": "in the site", "formation_energy_eV": {"rev-vdW-DF2": 1.27, "RPBE": 1.28, "BEEF-vdW": 1.3, "r²SCAN+rVV10": 1.34, "range": "0.07 eV, 5% of their mean size", "signs": "agree"}, "energy_over_that_at_4.4_Å_eV": {"rev-vdW-DF2": -0.28, "RPBE": -0.26, "BEEF-vdW": -0.29, "r²SCAN+rVV10": -0.33, "range": "0.07 eV, 24% of their mean size", "signs": "agree"}, "in_rev-vdW-DF2": {"move_off_the_site_Å": 0.17, "height_over_the_clean_face's_outermost_atoms_Å": -2.39, "nearest_neighbours_Å": {"Si": [2.64, 2.65, 2.72, 2.73, 2.76, 3.06, 3.07, 3.2], "Mo": [2.65, 2.65, 2.67, 2.69, 2.77]}, "bader_charge_e": 0.86, "largest_move_of_a_film_atom_Å": 0.68, "it_and_its_neighbours_Å": "Nb 0.00 0.00 -2.39; Si 0.11 -2.27 -3.72; Mo 0.11 -2.29 -1.06; Si -2.21 -1.11 -1.42; Mo -2.21 1.29 -3.10; Mo 0.11 2.35 -1.13; Mo 0.10 0.12 -5.08; Si 0.10 2.37 -3.72; Si 0.50 -0.01 0.29; Si 2.39 -1.04 -1.50; Mo 2.37 1.25 -3.07; Si -2.04 1.21 -0.45; Si -2.16 -1.01 -4.32; Si 2.35 -1.01 -4.32"}}, {"site_under_the_outermost_atoms_Å": 4.4, "the_guest_lies": "in the site", "formation_energy_eV": {"rev-vdW-DF2": 1.55, "RPBE": 1.54, "BEEF-vdW": 1.59, "r²SCAN+rVV10": 1.67, "range": "0.13 eV, 8% of their mean size", "signs": "agree"}, "in_rev-vdW-DF2": {"move_off_the_site_Å": 0.59, "height_over_the_clean_face's_outermost_atoms_Å": -3.77, "nearest_neighbours_Å": {"Mo": [2.52, 2.59, 2.82, 2.82], "Si": [2.65, 2.65, 2.75, 2.8, 2.81, 2.86, 2.98]}, "bader_charge_e": 0.82, "largest_move_of_a_film_atom_Å": 0.56, "it_and_its_neighbours_Å": "Nb 0.00 0.00 -3.77; Mo 0.00 2.40 -3.01; Mo 0.00 -2.49 -3.08; Si 2.32 -1.28 -3.75; Si -2.32 -1.28 -3.75; Si 0.00 -0.03 -1.03; Si 2.23 1.06 -2.45; Si -2.24 1.06 -2.45; Mo 2.28 1.07 -5.03; Mo -2.28 1.07 -5.03; Si 0.00 2.14 -5.67; Si 0.00 -2.31 -5.65"}}], "run_times": ["rev-vdW-DF2 single points on a crystal at several volumes in VASP, 3 runs (1 to 3 atoms): 382 to 444 s each on 16 vCPUs (AMD EPYC).", "RPBE single points on a crystal at several volumes in VASP, 3 runs (1 to 3 atoms): 23 to 72 s each on 16 vCPUs (AMD EPYC, Intel Xeon).", "BEEF-vdW single points on a crystal at several volumes in VASP, 3 runs (1 to 3 atoms): 380 to 454 s each on 16 vCPUs (AMD EPYC).", "r²SCAN+rVV10 single points on a crystal at several volumes in VASP, 3 runs (1 to 3 atoms): 96 to 568 s each on 16 vCPUs (AMD EPYC).", "a search with the learned potential PET-MAD, 5 runs (68 atoms): 59 to 103 s each on 16 vCPUs (AMD EPYC).", "rev-vdW-DF2 relaxation of a slab in VASP, with the learned potential PET-MAD choosing the steps, 9 runs (68 atoms): 435 to 1,963 s each on 16 vCPUs (AMD EPYC, Intel Xeon).", "rev-vdW-DF2 single point on a slab in VASP, with Bader's charges by critic2, 7 runs (68 atoms): 549 to 1,033 s each on 16 vCPUs (AMD EPYC, Intel Xeon).", "RPBE, BEEF-vdW and r²SCAN+rVV10 single points on a slab in VASP, 5 runs (68 atoms): 2,379 to 3,723 s each on 16 vCPUs (AMD EPYC, Intel Xeon).", "rev-vdW-DF2 test for spin in VASP, 5 runs (68 atoms): 761 to 1,390 s each on 16 vCPUs (AMD EPYC, Intel Xeon)."]}